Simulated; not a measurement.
{"formula": "Hf2VPd", "space_group": "P4/mmm", "property": "orbital make-up of the electronic states", "method": {"name": "r²SCAN, with Löwdin's projections of the states", "program": "our DFT code", "known_error": "In our tests on 61 crystals, our DFT code and VASP agreed within 0.05 eV on a centre and 1 point on a share nine times in ten, but another choice of orbitals often changes a share by 10 to 60% of itself, and typically moves a centre by 0.1 eV, or by 0.3 for an early metal's d and 0.7 for a metal's p."}, "notes": ["Our DFT code projects the states on free atoms' orbitals, made orthogonal by Löwdin's method, and our own script averages over energy, so counts and shares are approximate.", "A shell's centre is the mean energy of the middle 80% of its filled states, over all its element's atoms, and its marks are the means around their 10% and 90% points. Its count includes its share of the bonds, so a formally empty shell has one too.", "Energies are from the Fermi level, and states are counted down to −12 eV, or −17 for Hf 5d and V 3d. A shell may have gaps between its marks, so its centre is a mean and needn't be a level. Weight in a distant band can pull a mark far out, and the centre too.", "Densities of states are of both spins, and are converged to about 5%, except beside narrow peaks and in dips. Those at the Fermi level are averaged over about 0.1 eV, so beside a steep edge they take in its tail.", "The rest of the states lies in shells that aren't named, such as most elements' outer s, or in no orbital, as between the atoms. Most metals' empty p shells aren't projected on, so their neighbours' counts and shares take in part of that weight.", "These states are calculated without spin–orbit coupling, which would split Hf 5d.", "The remaining notes are on the crystal's structure and ground state.", "A non-collinear magnetic order, of which none was calculated, may be lower.", "r²SCAN can give a metal moments that are too large, or that the real one lacks, and can choose the wrong order."], "caution": "The crystal's structure or ground state is in some doubt; see the notes after the results.", "structure": {"cell": {"a": 3.318, "c": 6.542}, "sites": [["Hf", "2g", 0, 0, 0.246], ["V", "1c", 0.5, 0.5, 0], ["Pd", "1d", 0.5, 0.5, 0.5]], "relaxed_in": "r²SCAN", "starting_structure": "a calculated one from the Alexandria database"}, "values": {"filled_shells": {"Hf 5d": {"electrons_per_atom": 3.0, "centre_eV": -2.21, "lower_mark_eV": -4.7, "upper_mark_eV": -0.4}, "V 3d": {"electrons_per_atom": 3.9, "centre_eV": -1.52, "lower_mark_eV": -2.9, "upper_mark_eV": -0.5}, "Pd 4d": {"electrons_per_atom": 9.2, "centre_eV": -4.12, "lower_mark_eV": -5.0, "upper_mark_eV": -2.5}}, "states_at_the_fermi_level_per_eV_per_atom": 0.83, "mean_states_per_eV_per_atom_in_ranges_from_the_fermi_level": {"−1.5 to 0 eV": 0.86, "−0.3 to 0 eV": 0.71, "0 to 0.3 eV": 0.85, "0 to 1.5 eV": 0.88}, "shares_at_the_fermi_level_percent": {"Hf 5d": 51, "V 3d": 26, "Pd 4d": 8, "the rest": 16}, "states_at_the_fermi_level_per_eV_per_atom_of_its_element": {"Hf 5d": 0.84, "V 3d": 0.86, "Pd 4d": 0.25}}, "ground_state": {"method": "r²SCAN", "program": "our DFT code", "energy_above_hull_meV_per_atom": 12, "magnetic_order": "antiferromagnetic"}, "notes_on_the_results": {"notes": ["Within 1.5 eV of the Fermi level the density of states, per eV and atom and averaged over about 0.1 eV, is highest (1.53) at the lower end of that range. Within 1.5 eV of the Fermi level it is lowest (0.55) at −0.85 eV.", "The remaining notes are on the crystal's structure and ground state.", "In its magnetic order, a distortion strains the crystal by up to 0.3% and shifts atoms by up to 0.04 Å, which is averaged out in the structure that is given."]}, "run_times": {"this_property": ["Our DFT code, r²SCAN single point with density of states (16 atoms, 200 k-points, 1,134-point k-mesh for the density of states, spin-polarised): 1.9 min on 16 vCPUs (AMD EPYC)."]}}